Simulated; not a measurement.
{"material": "amorphous Ta₅₄Y₂₉Zr₁₇ oxide", "family": "amorphous high-κ oxides", "design": {"base": "Ta", "second": "Zr", "second_percent": 17, "third": "Y", "third_percent": 29, "fourth": null, "fourth_percent": 0, "nitrogen": 0}, "nominal_atomic_percent": {"O": 68.0, "Ta": 17.28, "Y": 9.28, "Zr": 5.44}, "method": "One cell of this glass, which learned potentials quenched from the melt and DFT then relaxed. One cell's values scatter about the glass's. Springs kept the hot anions from pairing. So fast a quench leaves more disorder than a real glass has, and the composition may really crystallise or unmix. VASP then calculated the cells in r²SCAN+rVV10 at one k-point, without spin. A cell counts as relaxed if no force is over 0.15 eV/Å. A learned potential proposes how the ions follow a strain or a field, and directions in which it slides are pinned. That can leave one cell's modulus a fifth too high. The moduli are Voigt's averages, an upper bound. Neighbours are counted within 1.32 times the cation's usual distance to its three nearest anions, and their means are over the cations. The mean bond length averages each kind of bond's median. The formation energy is from the elements' crystals and molecules, whose runs had their own cutoff and k-meshes, with no correction. The electrons' responses are plain r²SCAN's. The spectrum is of independent electrons on a finer mesh, with the empty bands raised by HSE06's shift. Tauc's line is fitted where α is 30,000 to 200,000 per cm, and no gap is given where it ends well below the cells' lowest transitions. The index is at 633 nm, from ε∞ in a finite field, with that spectrum's dispersion.", "check_against_measurements": {"summary": "Against measurements on dense films and bulk glasses of oxides and oxynitrides, this method's mean error, and its root-mean-square error in a change, were: density 1% low and 5% (45 cases); Young's modulus 18% low and 21% (29 cases); index 1% high and 3% (34 cases); dielectric constant κ 3% low and 37% (76 cases); Tauc gap 13% low and 23% (31 cases, and 1 with no value). Over amorphous materials of all sorts, they were 1% high and 2% for 50 bond lengths, and 1% high and 13% for 53 coordination numbers. No formation energy or thermal conductivity was compared.", "properties": {"density": {"bar": "met", "least_change_taken_as_resolved": "12%"}, "Young's modulus": {"bar": "missed, with an error in a change of 21% (23% among films), against a bar of 11% and 64% for predicting no change", "least_change_taken_as_resolved": "26%"}, "refractive index": {"bar": "missed, with an error in a change of 4.1% among films, against a bar of 3.5% and 19% for predicting no change", "least_change_taken_as_resolved": "7%"}, "dielectric constant κ": {"bar": "missed, with an error in a change of 37% (45% among films), against a bar of 15% and 90% for predicting no change", "least_change_taken_as_resolved": "57%"}, "Tauc gap": {"bar": "missed, with an error in a change of 23%, against a bar of 9% and 39% for predicting no change", "least_change_taken_as_resolved": "26%"}, "mean bond length": {"bar": "missed, with an error in a change of 2.7% among films, against a bar of 2% and 22% for predicting no change", "least_change_taken_as_resolved": "4%"}, "mean coordination number": {"bar": "missed, with an error in a change of 13% (15% among films), against a bar of 10% and 69% for predicting no change", "least_change_taken_as_resolved": "17%"}}}, "atoms_in_the_cell": {"O": 66, "Ta": 17, "Y": 9, "Zr": 5}, "density_g_per_cm3": 6.891, "youngs_modulus_gpa": 103.086, "mean_coordination": 6.194, "mean_bond_length_angstrom": 2.115, "formation_energy_ev_per_atom": -3.373, "static_dielectric_constant": 18.096, "refractive_index": 2.069, "tauc_gap_ev": 4.937, "bulk_modulus_gpa": 68.733, "shear_modulus_gpa": 41.233, "electronic_dielectric_constant": 4.132, "hse06_gap_between_levels_at_gamma_ev": 4.877, "failures": [], "structure_from_the_learned_potential": {"cubic_cell_side_angstrom": 10.993, "positions_angstrom": {"O": [[9.523, 8.466, 3.785], [2.128, 7.276, 5.082], [9.551, 8.696, 8.887], [1.175, 3.705, 6.536], [8.0, 0.91, 4.051], [6.506, 3.238, 2.212], [10.138, 2.004, 10.03], [4.67, 10.625, 5.335], [8.111, 5.583, 1.759], [2.798, 10.433, 3.581], [8.569, 0.182, 1.414], [8.124, 10.83, 9.12], [1.621, 8.431, 0.099], [10.723, 10.666, 10.984], [6.955, 8.374, 9.35], [2.677, 10.93, 0.297], [0.988, 1.99, 0.818], [5.542, 6.304, 7.25], [5.965, 8.927, 7.178], [9.676, 7.784, 0.796], [5.383, 2.793, 9.928], [8.035, 3.994, 10.29], [8.303, 7.619, 6.905], [10.766, 6.674, 6.02], [5.895, 7.143, 0.888], [9.297, 10.152, 6.723], [7.045, 6.97, 3.426], [7.497, 8.869, 1.84], [4.11, 7.984, 10.058], [3.646, 7.61, 1.841], [6.232, 0.901, 0.789], [4.766, 9.834, 1.77], [10.512, 4.664, 0.674], [10.325, 6.262, 2.976], [0.838, 4.189, 9.272], [3.49, 8.041, 7.653], [10.959, 0.326, 2.85], [6.129, 5.08, 4.921], [4.752, 7.89, 4.114], [1.885, 9.966, 8.83], [6.497, 3.752, 7.571], [3.648, 1.89, 2.451], [10.379, 1.468, 5.638], [2.095, 2.272, 4.366], [7.188, 9.424, 4.785], [7.135, 0.421, 6.856], [0.128, 3.666, 3.368], [4.866, 5.349, 2.514], [2.703, 2.116, 9.614], [3.424, 5.069, 5.223], [3.487, 4.491, 7.977], [8.379, 4.247, 3.878], [0.582, 9.353, 5.207], [5.429, 5.723, 9.789], [9.049, 2.53, 1.825], [0.625, 1.224, 7.94], [3.473, 3.937, 0.387], [2.457, 6.001, 10.321], [0.964, 7.241, 8.287], [5.684, 0.91, 3.465], [2.167, 5.501, 2.289], [9.389, 3.403, 7.955], [2.505, 0.569, 6.049], [9.638, 5.839, 8.953], [4.677, 2.384, 5.444], [1.23, 8.13, 2.738]], "Ta": [[0.282, 7.729, 4.378], [1.111, 1.924, 6.124], [6.415, 4.124, 9.366], [3.671, 1.122, 4.229], [5.638, 8.294, 2.304], [6.744, 4.897, 3.101], [9.884, 3.86, 9.644], [5.347, 7.639, 8.562], [6.506, 0.082, 5.114], [7.204, 1.434, 2.224], [7.825, 9.549, 7.756], [8.712, 7.392, 2.347], [9.953, 7.214, 7.833], [9.704, 4.277, 2.46], [10.361, 1.044, 1.299], [2.64, 4.024, 9.6], [2.274, 8.232, 9.313]], "Y": [[0.699, 6.626, 1.004], [1.85, 5.691, 6.707], [4.227, 1.554, 0.381], [8.583, 9.541, 10.854], [2.86, 9.432, 5.812], [1.981, 3.28, 2.333], [9.734, 10.607, 4.564], [9.355, 1.251, 7.785], [6.527, 7.349, 5.555]], "Zr": [[3.368, 6.357, 3.662], [1.207, 0.692, 9.859], [2.684, 9.528, 1.74], [4.94, 4.135, 6.278], [4.184, 6.049, 0.547]]}}, "structure_relaxed_by_dft": {"cubic_cell_side_angstrom": 10.909, "positions_angstrom": {"O": [[9.563, 8.65, 3.641], [2.089, 7.282, 5.226], [9.593, 8.923, 8.637], [1.804, 3.499, 7.116], [7.901, 0.673, 3.909], [6.385, 3.234, 2.03], [9.513, 2.277, 10.076], [4.408, 10.373, 5.076], [8.172, 5.603, 1.717], [2.444, 10.437, 3.414], [8.623, 0.166, 1.385], [7.981, 10.878, 8.93], [1.548, 8.56, 0.096], [10.564, 10.683, 10.606], [7.056, 8.383, 9.313], [2.865, 10.79, 0.281], [1.018, 1.94, 0.251], [6.038, 6.017, 7.61], [5.883, 8.686, 7.12], [9.708, 7.826, 0.783], [5.355, 3.142, 10.064], [7.846, 4.46, 9.828], [8.324, 7.732, 6.768], [10.675, 6.614, 5.995], [5.859, 6.357, 1.576], [9.047, 10.368, 6.418], [7.223, 6.824, 3.59], [7.316, 8.593, 1.611], [4.262, 8.441, 9.975], [3.728, 7.436, 1.832], [6.26, 0.78, 0.756], [4.764, 9.661, 2.08], [10.452, 4.559, 0.741], [10.24, 6.286, 3.067], [0.872, 4.318, 9.338], [3.561, 7.426, 7.73], [0.072, 1.058, 2.55], [5.994, 4.95, 4.87], [4.705, 7.432, 4.193], [2.195, 9.745, 8.461], [6.366, 3.385, 7.451], [3.449, 1.828, 2.345], [10.375, 1.696, 5.66], [2.012, 2.311, 4.424], [6.622, 9.088, 4.241], [6.693, 0.175, 6.635], [0.106, 3.814, 3.488], [4.459, 4.842, 2.752], [2.942, 1.772, 9.228], [3.31, 5.028, 5.319], [3.842, 4.485, 8.12], [8.115, 4.141, 3.786], [0.548, 9.358, 5.277], [5.27, 5.965, 9.973], [8.872, 2.593, 1.775], [0.542, 1.173, 8.017], [3.138, 3.731, 0.218], [2.513, 6.253, 10.323], [1.005, 7.356, 8.193], [5.56, 1.03, 3.409], [2.136, 5.337, 2.079], [9.611, 3.603, 7.827], [2.388, 0.501, 6.064], [9.673, 6.107, 9.09], [4.519, 2.168, 5.41], [1.411, 7.847, 2.849]], "Ta": [[0.244, 7.717, 4.43], [1.215, 1.945, 6.252], [6.174, 4.397, 9.034], [3.482, 1.057, 4.105], [5.628, 8.083, 2.568], [6.49, 4.933, 2.943], [9.764, 4.119, 9.578], [5.46, 7.558, 8.718], [6.274, 10.803, 4.837], [7.179, 1.46, 2.173], [7.738, 9.6, 7.546], [8.7, 7.409, 2.32], [9.973, 7.33, 7.775], [9.543, 4.316, 2.556], [10.168, 1.292, 0.861], [2.597, 3.602, 9.273], [2.465, 8.039, 9.399]], "Y": [[0.698, 6.562, 0.935], [2.025, 5.762, 6.902], [4.314, 1.59, 0.331], [8.526, 9.514, 10.677], [2.758, 9.295, 6.193], [1.68, 3.075, 2.179], [9.976, 10.881, 4.305], [9.25, 1.445, 7.755], [6.502, 7.054, 5.646]], "Zr": [[3.105, 6.237, 3.684], [1.437, 0.316, 9.718], [2.762, 9.392, 1.753], [4.87, 3.888, 6.159], [4.027, 5.612, 0.778]]}}, "run_times": ["melt and quench on the learned potential PET-MAD-S 1.6 (with VASP's single points, to correct its pressure), 6 runs (97 to 103 atoms): 7,507 to 9,701 s each on 4 vCPUs (AMD EPYC).", "r²SCAN+rVV10 relaxation in VASP, 6 runs (97 to 103 atoms): 493 to 1,508 s each on 16 vCPUs (AMD EPYC, Intel Xeon).", "r²SCAN response to a field in VASP, 4 runs (97 to 100 atoms): 1,550 to 3,199 s each on 16 vCPUs (AMD EPYC).", "r²SCAN+rVV10 force constants in VASP, 4 runs (97 to 100 atoms): 458 to 779 s each on 16 vCPUs (AMD EPYC, Intel Xeon).", "r²SCAN+rVV10 elastic constants in VASP, 6 runs (97 to 103 atoms): 488 to 1,663 s each on 16 vCPUs (AMD EPYC, Intel Xeon).", "HSE06 levels in VASP, 4 runs (97 to 100 atoms): 199 to 280 s each on 16 vCPUs (AMD EPYC, Intel Xeon).", "r²SCAN optical spectrum in VASP, 4 runs (97 to 100 atoms): 596 to 1,113 s each on 16 vCPUs (AMD EPYC)."]}